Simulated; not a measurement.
{"formula": "Sr2Ni3PtSb4", "space_group": "P-4m2", "property": "Mössbauer parameters", "of": {"nucleus": "121Sb"}, "method": {"name": "r²SCAN", "program": "dft", "known_error": "In our tests its isomer shifts missed 16 measured ones by 0.5 mm/s on average, and its quadrupole couplings missed 83 measured ones of various elements, three of them Sb's, by 10% in the median."}, "notes": ["The parameters are for atoms at rest. Velocities are for the γ ray of 37.13 keV. The coupling is eQVzz, for the ground level's tabulated quadrupole moment Q of −543 mb (Stone, IAEA, INDC(NDS)-0833, 2021). A site's number counts its element's sites in the structure's order.", "The isomer shift is against InSb, from the density at the nucleus by a straight line that is fitted to the measured shifts of 16 sites. In our tests that line put InSb itself at +0.47 mm/s, and not at zero. How well it ranks similar crystals hasn't been tested.", "Spin–orbit coupling is left out, which can move the gradients at and beside Pt and Sb. In our tests it moved some heavy elements' by next to nothing, and Bi's in Bi₂Se₃ by over half."], "structure": {"cell": {"a": 4.549, "c": 10.277}, "sites": [["Sr", "2g", 0, 0.5, 0.244], ["Ni", "1a", 0, 0, 0], ["Ni", "2g", 0, 0.5, 0.6183], ["Pt", "1b", 0.5, 0.5, 0], ["Sb", "1c", 0.5, 0.5, 0.5], ["Sb", "1d", 0, 0, 0.5], ["Sb", "2g", 0, 0.5, 0.8665]], "relaxed_in": "r²SCAN", "starting_structure": "a calculated one from the Alexandria database"}, "values": {"sites": {"Sb1": {"isomer_shift_mm_per_s": 0.05, "quadrupole_coupling_mm_per_s": 8.71, "Vzz_1e21_V_per_m2": -19.9, "asymmetry": 0, "Vzz_axis": "along c"}, "Sb2": {"isomer_shift_mm_per_s": 0.06, "quadrupole_coupling_mm_per_s": 8.92, "Vzz_1e21_V_per_m2": -20.3, "asymmetry": 0, "Vzz_axis": "along c"}, "Sb3": {"isomer_shift_mm_per_s": 1.73, "quadrupole_coupling_mm_per_s": -1.71, "Vzz_1e21_V_per_m2": 3.9, "asymmetry": 0.77, "Vzz_axis": "at right angles to c"}}, "mean_isomer_shift_mm_per_s": 0.89}, "ground_state": {"method": "r²SCAN", "program": "dft", "energy_above_hull_meV_per_atom": 27, "magnetic_order": "none"}, "notes_on_the_results": {"notes": ["By Löwdin's projections, Sb1's valence shell holds 1.61 s and 3.51 p electrons, of which the p orbital along the axis of Vzz holds 1.33 electrons, and the two across it 1.09 each on average; Sb2's valence shell holds 1.61 s and 3.51 p electrons, of which the p orbital along the axis of Vzz holds 1.33 electrons, and the two across it 1.09 each on average; Sb3's valence shell holds 1.52 s and 3.64 p electrons, of which the p orbital along the axis of Vzz holds 1.19 electrons, and the two across it 1.23 each on average. These counts move charge from anions to cations, so they compare only between sites with like neighbours, and to about 0.03 electron. In our tests such counts followed large changes of a gradient, but not always those of about 10%. In a few test crystals an s electron was worth about −19 mm/s of shift, and a p electron +1."]}, "run_times": {"this_property": ["r²SCAN single point with electric field gradients, 2 runs (10 atoms): 28 s (968 k-points) and 39 s (1,960 k-points) on 16 vCPUs (AMD EPYC).", "r²SCAN single point (10 atoms, 432 k-points): 57 s on 4 vCPUs (AMD EPYC).", "Together these used 22 vCPU-minutes."]}}